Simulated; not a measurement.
{"formula": "GeIrO4", "space_group": "Cmmm", "property": "optical response and colour of a metal", "method": {"name": "r²SCAN", "program": "dft", "known_error": "In our tests on 21 metals, its reflectance near 633 nm missed the measured one by 4 percentage points in the median, but by 19 to 28 in copper, TiN and AuAl₂, and in an earlier test by 38 in VN."}, "notes": ["The spectrum is that of independent particles, without local fields or spin–orbit coupling. The free electrons' damping isn't calculated, but taken as 0.1 eV. The transitions between bands are smeared by 0.1 eV, and their lifetimes, which would smooth peaks and dips, are left out.", "A reflectance is a flat surface's at normal incidence, and the colour is that of its mirror reflection in daylight. They and ε are means over polarisations. The film is free-standing and has that mean ε, and the sunlight is AM1.5G. The sphere is far smaller than the wavelength, and a value for a range is a mean over photon energy. The dip is the lowest clear local minimum from 390 to 750 nm, and its place is only rough.", "These are the figures of the magnetic order that is given, and can change much with that order. The plasma energy and colour can be far off if the moments are false. Its magnetic order, with its orbitals, has less symmetry than the structure, and so adds to any difference between polarisations. Domains, or warmth, would average that part out.", "The remaining notes are on the crystal's structure and ground state.", "Without a U, r²SCAN can turn an insulating oxide or halide with moments into a metal.", "The magnetic orders were compared without spin–orbit coupling, which is strong on Ir, and can change which is lowest.", "r²SCAN can give a metal moments that are too large, or that the real one lacks, and can choose the wrong order."], "caution": "Some of these results are doubtful; see the notes after them.", "values": {"unscreened_plasma_energy_of_free_electrons_eV": null, "polarisation_of_plasmon_and_onset": "none, as they are those of the mean ε", "lowest_plasmon_eV": null, "interband_onset_eV": null, "reflectance_percent": {"450 nm": 21, "550 nm": 16, "633 nm": 11, "650 nm": 11}, "permittivity_at_633_nm": {"ε1": 4.1, "ε2": 0.37}, "dip_in_reflectance": {"wavelength_nm": 720, "reflectance_percent": 8}, "interband_ε2": {"0.5 eV": 25, "0.75 eV": 14, "1 eV": 3.6, "1.25 eV": 2.7, "1.5 eV": 1.3, "2 eV": 0.31, "3 eV": 2.2, "5 eV": 3.1}, "colour_CIELAB": {"L*": 46, "a*": -4, "b*": -10, "C*": 11}, "sunlight_absorbed_by_an_opaque_piece_percent": 78, "daylight_through_a_10_nm_film_percent": 90, "width_of_hyperbolic_range_eV": null, "absorption_of_a_small_sphere_in_water_um2_per_um3": {"400 to 700 nm": 3.4, "700 to 1350 nm": 13}, "mean_interband_ε2_from_800_to_2500_nm": 7.5}, "structure": {"cell": {"a": 6.296, "b": 6.34, "c": 3.033}, "sites": [["Ge", "2a", 0, 0, 0], ["Ir", "2c", 0.5, 0, 0.5], ["O", "4g", 0.2986, 0, 0], ["O", "4j", 0, 0.1868, 0.5]], "relaxed_in": "r²SCAN", "starting_structure": "a calculated one from the Open Quantum Materials Database"}, "ground_state": {"method": "r²SCAN", "program": "dft", "energy_above_hull_meV_per_atom": 99, "magnetic_order": "antiferromagnetic", "kind_of_order_is_decided_in_this_method": false}, "notes_on_the_results": {"notes": ["In this method it is a semimetal, whose few free carriers depend on how the Fermi level is smeared. Their plasma energy comes out about 1.4 eV (1.2 along a, 1.3 along b and 1.5 along c), which is too rough to count as a value, and the plasmon gets none either.", "Up to 8 eV, the mean ε₂ of the transitions between bands has local peaks of 31 at 0.4 eV, 2.6 at 3.4 eV and 7.1 at 6.8 eV. It is already over 1 at 0.3 eV, the lowest energy that is looked at, so no onset is given. But it falls under 1 higher up. Counting only energies below 5 eV, it stays there longest from 1.61 eV, and that stretch ends at 2.56 eV.", "At 633 nm, depending on the polarisation, it reflects 14% along a, 12% along b and 9% along c, a contrast of 5 points.", "Between 0.5 and 5 eV, a small sphere of it in water absorbs with its most prominent peak at 1.04 eV, where its cross-section for each volume is 24 μm² per μm³ and ε is −3.7 + 3.2i for the polarisation that absorbs most. The sphere's plasmon needs ε₁ near −3.5 and a small ε₂.", "From 0.3 eV, the lowest energy that is looked at, to 0.77 eV, ε₁ is negative for one polarisation and positive for another, and that is the widest of several such stretches. But to count as hyperbolic it has to be larger in size than ε₂ in both, and no such range is 0.05 eV wide. Within that stretch it comes nearest at 0.59 eV, where ε is 6.2 + 11i along a, 2.8 + 17i along b and −23 + 27i along c.", "The order of its spins splits polarisations that the structure makes alike, so its contrast between polarisations and any hyperbolic range may owe something to that order, and aren't given as values.", "The remaining notes are on the crystal's structure and ground state.", "The magnetic order is undecided, since the lowest states are too close to rank with confidence.", "Spin–orbit coupling takes the ground state's density of states at the Fermi level from 0.24 to 0.31 per eV per atom."]}, "run_times": {"this_property": ["r²SCAN single point with independent-particle optics (12 atoms, 720 k-points, 52 empty bands, spin-polarised): 1.9 h on 16 vCPUs (AMD EPYC)."]}}